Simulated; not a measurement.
{"formula": "FeV3S6", "space_group": "P6_322", "property": "magnetic moments under pressure", "method": {"name": "r²SCAN, from cells of slightly less and more volume with the shape and atoms relaxed, at 0 K", "program": "dft", "known_error": "In our tests of r²SCAN on three strongly magnetic metals, the net moment's fall with pressure was within 12% of the measured one in two of them, but three times too small in YFe₂, and in 29 crystals whose d ln m/d ln V was 1 or more, another meta-GGA found no magnetic order in half, and typically differed by a factor of two in the rest."}, "notes": ["The remaining notes are on the crystal's structure and ground state.", "Without a U, r²SCAN can turn an insulating sulfide or selenide with moments into a metal, as r²SCAN did GaV₄S₈ in our tests, though most such metals had no gap in HSE06 either.", "r²SCAN can give a metal moments that are too large, or that the real one lacks, and can choose the wrong order."], "caution": "Some of these results are doubtful; see the notes after them.", "structure": {"cell": {"a": 5.571, "c": 12.077}, "sites": [["Fe", "2c", "1/3", "2/3", 0.25], ["V", "2a", 0, 0, 0], ["V", "4f", "1/3", "2/3", 0.5033], ["S", "12i", 0.0023, 0.3352, 0.3789]], "relaxed_in": "r²SCAN", "starting_structure": "a guess, made by putting other elements into another crystal's structure, and relaxing or resizing it with learned potentials"}, "values": {"log_moment_slope_with_log_volume": 3.43, "hydrostatic_bulk_modulus_GPa": 58.6}, "ground_state": {"method": "r²SCAN", "program": "dft", "energy_above_hull_meV_per_atom": 59, "magnetic_order": "antiferromagnetic"}, "notes_on_the_results": {"notes": ["With 2% less and more volume (steps of 0.02 in ln V), and the shape and atoms relaxed, in the same magnetic order, the pressure changes by +1.23 and −1.11 GPa, which is a bulk modulus of 58.6 GPa. Each 1% of volume changes a by 0.27% and c by 0.47%.", "The integral of the spin density's size, which is 0.60 μB per atom, changes by −7.36% when squeezed and by +6.38% when stretched, so d ln m/d ln V is 3.43.", "Its elastic constants didn't settle whether the structure is mechanically stable, and these results are for it with its symmetry kept.", "The remaining notes are on the crystal's structure and ground state.", "Another structure of this formula, one from the Materials Project in space group R-3, lies 10 meV per atom below the crystal.", "A non-collinear magnetic order, of which none was calculated, is likely to be lower.", "In its magnetic order, a distortion strains the crystal by up to 0.3% and shifts atoms by up to 0.03 Å, which is averaged out in the structure that is given."]}, "run_times": {"this_property": ["r²SCAN relaxation in a fixed cell, 6 runs (40 atoms, 144 k-points, spin-polarised): from 93 s (3 steps) to 7.9 min (5 steps) on 16 vCPUs, summing to 22 min."]}}